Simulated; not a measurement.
{"formula": "NaNpO2(OH)2", "space_group": "P2_12_12_1", "property": "magnetic ground state among collinear orders", "method": {"name": "r²SCAN", "program": "dft", "known_error": "On compounds of Ce, Yb and the actinides in our tests, it told rightly whether a magnet has a net moment or is an antiferromagnet in 29 of 41, and gave moments to 30 of 43 that have no magnetic order."}, "notes": ["The moments are spins alone, and a site's is that within a sphere whose radius is about 0.4 of its atom's shortest bond.", "A label such as O3 counts that element's sites, in the structure's order.", "The values with spin–orbit coupling rest on a further run, with no atom moved and the spins started along c. All the others leave it out.", "A partly filled 5f shell has several states in r²SCAN, and a calculation can end in one that is up to 0.1 eV per atom above the lowest, with another gap and another ranking of the magnetic orders.", "The moments on neptunium are the spins alone, without the orbital moment, which opposes the spin and is usually as large or larger. The real moments on neptunium, and their order, may be quite different, or they may vanish.", "r²SCAN puts the filled 5f levels of neptunium too high and the empty ones too low, so the real gap may be much wider than r²SCAN's, as it was by 1.5 to 2 eV in our tests of three dioxides.", "With spin–orbit coupling a gap in r²SCAN is usually too narrow, so it needn't be nearer the real one than the gap without."], "caution": "Some of these results are doubtful; see the notes after them.", "values": {"magnetic_order": "ferromagnetic", "kind_of_order_is_decided_in_this_method": false, "net_moment_μB_per_formula_unit": 2.0, "magnetisation_T": 0.26, "site_moments_μB": {"Np": 1.62, "O3": -0.08, "O4": -0.08}, "with_spin_orbit": {"sizes_of_spin_moments_μB": {"Np": 1.5}, "net_spin_moment_μB_per_formula_unit": 1.87}, "without_it_on_the_same_k_points": {"sizes_of_spin_moments_μB": {"Np": 1.62}, "net_spin_moment_μB_per_formula_unit": 2.0}, "list_of_orders": [{"order": "parallel spins", "energy_meV_per_magnetic_atom": 0}, {"order": "spins opposed in half of the Np–Np pairs at 3.95 Å, none at 4.16 Å and half at 5.93 Å", "energy_meV_per_magnetic_atom": 0.2}, {"order": "spins opposed in all of the Np–Np pairs at 3.95 Å, none at 4.16 Å and all at 5.93 Å", "energy_meV_per_magnetic_atom": 0.3}, {"order": "spins opposed in none of the Np–Np pairs at 3.95 Å, half at 4.16 Å and half at 5.93 Å", "energy_meV_per_magnetic_atom": 1.3}]}, "structure": {"cell": {"a": 6.079, "b": 7.58, "c": 7.794}, "sites": [["Na", "4a", 0.0422, 0.0616, 0.1747], ["Np", "4a", 0.0282, 0.2355, 0.6816], ["O", "4a", 0.0488, 0.9321, 0.5871], ["O", "4a", 0.1133, 0.5372, 0.6032], ["O", "4a", 0.1925, 0.798, 0.278], ["O", "4a", 0.26, 0.7706, 0.904], ["H", "4a", 0.1135, 0.8883, 0.481], ["H", "4a", 0.2566, 0.5583, 0.5516]], "relaxed_in": "r²SCAN", "starting_structure": "a measured one from the Crystallography Open Database"}, "ground_state": {"method": "r²SCAN", "program": "dft", "energy_above_hull_meV_per_atom": 0}, "notes_on_the_results": {"notes": ["By their coarse meshes of k-points, the list's energies can be several meV off.", "The magnetic order is undecided, since the lowest states are too close to rank with confidence. One of them has opposed spins and no net moment, and the values are for another.", "This is the lowest state found from 13 collinear starts. The list's distances and energies, per Np, are from rougher runs with fewer k-points, on the structure relaxed from parallel spins. The gap depends on the order: in r²SCAN and on the same k-points, another state, with opposed spins and no net moment, has a gap that is 0.13 eV wider. The list leaves out further states, from +1.4 up."]}}